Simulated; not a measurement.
{"formula": "VPd6Sn", "space_group": "P4/mmm", "property": "magnetic ground state among collinear orders", "method": {"name": "r²SCAN", "program": "dft", "known_error": "On metals of V to Ni other than oxides and halides in our tests, it told rightly whether a magnet has a net moment or is an antiferromagnet in 82 of 96, made strong magnets' net moments 14% too large on average, and gave moments to 13 of 22 that have no magnetic order. Its competing phases and elements may have used any of our builds. Put on one zero, their energies agreed within 0.13 meV per atom in nine of ten, but about one magnetic run in fifty ended in another state."}, "notes": ["The moments are spins alone, and a site's is that within a sphere whose radius is about 0.4 of its atom's shortest bond.", "The values with spin–orbit coupling rest on a further run, with no atom moved and the spins started along c. All the others leave it out.", "Plain r²SCAN's moments in the antiferromagnetic metals that we tested were about right where the measured ones are large, but 1 to 2 μB too high where those are about 2 μB or less. Plain r²SCAN also gives moments, small or large, to many metals that have no magnetic order."], "caution": "Some of these results are doubtful; see the notes after them.", "structure": {"cell": {"a": 3.943, "c": 7.871}, "sites": [["V", "1a", 0, 0, 0], ["Pd", "1c", 0.5, 0.5, 0], ["Pd", "1d", 0.5, 0.5, 0.5], ["Pd", "4i", 0, 0.5, 0.2408], ["Sn", "1b", 0, 0, 0.5]], "relaxed_in": "r²SCAN", "starting_structure": "a calculated one from the Alexandria database"}, "values": {"magnetic_order": "antiferromagnetic", "kind_of_order_is_decided_in_this_method": true, "net_moment_μB_per_formula_unit": 0.0, "site_moments_μB": {"V": [1.7, -1.7]}, "with_spin_orbit": {"sizes_of_spin_moments_μB": {"V": 1.74}}, "without_it_on_the_same_k_points": {"sizes_of_spin_moments_μB": {"V": 1.74}}, "list_of_orders": [{"order": "the ground state's order (spins opposed in all of the V–V pairs at 3.94 Å and none at 7.87 Å)", "energy_meV_per_magnetic_atom": -15.0}, {"order": "spins opposed in none of the V–V pairs at 3.94 Å and all at 7.87 Å", "energy_meV_per_magnetic_atom": -6.4}, {"order": "spins opposed in all of the V–V pairs at 3.94 Å and all at 7.87 Å", "energy_meV_per_magnetic_atom": -5.0}, {"order": "parallel spins", "energy_meV_per_magnetic_atom": 0}]}, "ground_state": {"method": "r²SCAN", "program": "dft", "energy_above_hull_meV_per_atom": 3}, "notes_on_the_results": {"notes": ["By their coarse meshes of k-points, the list's energies can be several meV off.", "Spins are opposed in all of the V–V pairs at 3.94 Å and in none at 5.58 Å. The spins form alternating (110) layers, 2.8 Å apart.", "This is the lowest state found from seven collinear starts. The list's distances and energies, per V, are from rougher runs with fewer k-points, on the structure relaxed from parallel spins. With the full k-points, and relaxed only where that promised a gain, this state lies 18.1 meV per V below parallel spins. Relaxing this order promised next to no gain, so its structure is the one to which the parallel start relaxed. The list leaves out further states, from +53 up."]}}